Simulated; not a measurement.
{"title": "Cl• breaking the Ge–Ge chain bond of (*Ge)(*GeH)GeCl₂, on Ge(110), with one H on each top Ge atom (after 1 HCl)", "sort": "a radical's attack on a chain bond", "process": "chemical etching, by neutral molecules or atoms in a vacuum, with no ions, light or solvent", "equation": "(*Ge)(*GeH)GeCl₂ + Cl(g) → Ge49–Cl87–Ge55, with the radical bridging the two atoms whose bond has parted, but nearer Ge55 (2.25 Å) than Ge49 (2.64 Å)", "notation": "A star marks an atom that is bound to the rest of the solid, a dot a dangling bond, and (g) one molecule or atom in the gas.", "surface": "Ge(110), with one H on each top Ge atom. On the reacting Ge atom, Cl took the place of H. The surface had already been through (*Ge)(*GeH)₂GeCl + HCl(g) → (*Ge)(*GeH)GeCl₂ + *GeH₂. Each earlier step gave the lowest such product that a search found, whatever its barrier.", "molecules": ["Cl, chlorine atom"], "series": [{"series": "A radical breaks one of a surface atom's bonds (the etchant: Cl; the surface: Ge(110), with one H on each top Ge atom; the site: 1; the atom's end groups: Cl₂; the atom's bonds to the solid: 2; the atom that the radical attacks: the reacting one; the earlier steps: 1 × HCl; the kind of bond: one to the solid)", "what_changes": "the bond", "here": "to *GeH (a chain bond)"}, {"series": "A radical breaks one of a surface atom's bonds (the etchant: Cl; the atom's end groups: Cl₂; the atom's bonds to the solid: 2; the atom that the radical attacks: the reacting one; the earlier steps: 1 × HCl; the kind of bond: one to the solid)", "what_changes": "the surface and its site, and where an atom has unlike bonds the one that breaks", "here": "Ge(110), with one H on each top Ge atom; site 1; (*Ge)(*GeH)GeCl₂; bond to *GeH (a chain bond)"}, {"series": "A radical breaks one of a surface atom's bonds (the etchant: Cl; the surface: Ge(110), with one H on each top Ge atom; the site: 1; the atom's end groups at first: Cl; the atom that the radical attacks: the reacting one; the kind of bond: one to the solid; the earlier steps' gas: HCl)", "what_changes": "the number of earlier steps on that atom, and where an atom has unlike bonds the one that breaks", "here": "1, (*Ge)(*GeH)GeCl₂, bond to *GeH (a chain bond)"}, {"series": "A radical breaks one of a surface atom's bonds (the etchant: X; the surface: Ge(110), with one H on each top Ge atom; the site: 1; the bond: to *GeH (a chain bond); the atom's end groups: X₂; the atom's bonds to the solid: 2; the atom that the radical attacks: the reacting one; the earlier steps: 1 × HX)", "what_changes": "the halogen X", "here": "Cl"}], "method": {"slab": "The slab was cut from the bulk crystal, with 5 atomic layers and an H-capped back. The lowest layer and its H are held. For this record DFT relaxed all but the 24 held atoms of the slab's 86 (Ge₆₀H₂₄Cl₂), in a periodic cell of 12.00 by 11.31 Å at 90° (1.36 nm²) that is 27.5 Å high.", "dft": "Plane-wave PAW DFT, with a cutoff of 510 eV (around which the plane waves fade out), a 2×2 mesh of k-points shifted from Γ by 0.5 and 0.5 of a step, Gaussian smearing of 0.01 eV and a dipole correction. Each gas is one molecule in a box, at the same cutoff. Structures were converged on r²SCAN+rVV10's own forces, to 0.03 eV/Å unless a doubt says otherwise, by our optimiser, in which a learned potential only chooses the next point. Each energy is then a single point with a search for lower electronic states, magnetic ones included. The values in HSE06-D3(BJ), rev-vdW-DF2 and RPBE are such single points on r²SCAN+rVV10's structures, and not those methods' own minima or saddles. RPBE has no dispersion term, so can put a state that dispersion binds, as it does a large adsorbed molecule, far too high.", "search": "Paths were searched with the potential PET-MAD (PET-MAD-S 1.6, learned from r²SCAN without spin), with D3(BJ) added. From 1 choice of reacting atoms it relaxed 80 poses with the bonds half made, tried to climb from 1 of them to saddles, and drove the bonds from 26 other starts, and found 0 paths. A path, or another reaction altogether, may exist. Beside those counts, a second search from 21 new starts, with another learned potential, offered DFT no further path. Paths that begin after some other reaction were refused. Products with no other broken bond were also sought from every side of the bond. A further try sought open lines along which to lead the etchant to the bond, but none looked promising in PET-MAD, so DFT followed none.", "zero_point_terms": "They are harmonic, from the vibrations of 10 atoms at and around the reacting bonds, with all the others held."}, "known_errors": ["For five abstractions of H from silanes and germane by H or Br atoms in the gas, whose measured activation energies are 0.03 to 0.22 eV, r²SCAN+rVV10 and HSE06-D3(BJ) gave no barrier, and CCSD(T) on r²SCAN+rVV10's paths was 67% too low, so all missed our mark. The highest step of one atom's removal didn't predict the measured activation energies of eight whole etches of Si and SiO₂, and missed our mark. Three of those, all by halogens or their atoms, had a stage for which no path to a stable product was found, and the other five were off by 0.8 eV on average (about 80%).", "In a random 44 steps with a whole barrier, a harder search from another seed moved that by a mean 0.04 eV (3%), and lowered no highest saddle by over 0.05 eV, but in two it found only a barrier 0.3 or 0.5 eV (5 or 48%) higher. Of eight with a partial or stray path, it lowered one by 1.05 eV (75% of those barriers' mean). Of 11 with no barrier, it gave a saddle in one. ", "Energies are electronic ones, extrapolated to no smearing, with no zero-point, thermal or entropy terms and no spin–orbit coupling. They hold for this slab and coverage, and the slab's size wasn't varied for this case.", "A surface that earlier steps prepared may not be in its lowest form. ", "So the lack of a path doesn't show that this step is hard.", "An earlier step can leave the site far uphill, by up to 4 eV on diamond and SiC and about 1 eV on H-ended (110) faces of Si and Ge. The next step can relieve that strain, which may then be half or more of its reaction energy."], "doubts": ["Semilocal DFT spreads an unpaired electron too widely, which usually lowers a radical's barriers, and can remove them.", "Spin–orbit coupling is left out. It lowers a free halogen atom more than a bound one, so energies from the gas are too low, slightly for Cl and most for I.", "Some of these results are doubtful; see the notes after them."], "reacting_bonds": {"mechanism_searched": "The radical binds to the reacting Ge atom, and the bond parts. An attack on the bond's other atom is another step.", "where_the_product's_search_began": "directly", "bonds_to_form": ["Ge49–Cl87"], "bonds_to_break": ["Ge49–Ge55"]}, "outcome": "No path for this step was found, so the barrier is unknown. The search ended thus: “The search with the potential found no path.” The product is the lowest that a separate search with the potential found, relaxed by DFT.", "values": [{"quantity": "barrier", "definition": "No path was found.", "eV": null}, {"quantity": "reaction energy, with further reactions", "definition": "The energy of the surface after the step less that of the reactants apart. It's negative where the step releases energy. It isn't that of the equation as written, since other bonds have changed too (in the surface after the step, Ge45–Ge49 parted).", "eV": {"r²SCAN+rVV10": -2.25, "HSE06-D3(BJ)": -2.19, "rev-vdW-DF2": -2.51, "RPBE": -2.4}, "agreement": "The slab's 3 methods with dispersion agree on the sign, and span 0.32 eV, or 14% of r²SCAN+rVV10's value. RPBE, without dispersion, has the same sign as r²SCAN+rVV10.", "zero_point_term_to_add_eV": {"r²SCAN+rVV10": 0.01}}], "states": {"about": "All of these are r²SCAN+rVV10's, unless a key names another method. An atom's number is its place in the cell, and a bonded neighbour is any atom within about 1.3 times the sum of the covalent radii, which at a saddle can be a mere contact. Energies count from the surface before the step, with any arriving gas far away. Stiff vibrations are the harmonic ones above 1300 cm⁻¹, of the atoms around the reacting bonds alone. Bader's charges are left out where their basins were doubtful, and on a slab with covalent bonds between like atoms, where their signs can mislead. Löwdin's are on another scale, and are too positive by the electrons that their orbitals miss, as their mean shows. Atoms' moments are Hirshfeld's. A slab's gap and edges are those of the whole thin slab at its k-points, surface states and underside included, so they aren't the material's own. Those points omit Γ, so they can overstate even the slab's gap, and serve only to compare states. The dipole is the whole cell's, and is positive where its positive end is on top.", "in_order": [{"state": "the surface before the step", "is": "a minimum", "lengths_Å": {"Ge49–Ge55": 2.47}, "stiff_vibrations_per_cm": [2057, 2104], "bonded_neighbours_Å": {"Ge49": "Cl85 2.21, Cl84 2.23, Ge55 2.47, Ge45 2.54", "Ge55": "H78 1.54, Ge53 2.44, Ge38 2.46, Ge49 2.47"}, "loewdin_charges_e": {"Ge49": 0.52, "Ge55": 0.09, "mean of all atoms": 0.03}, "gap_eV": {"r²SCAN+rVV10": 1.74, "HSE06-D3(BJ)": 2.14}, "band_edges_from_the_vacuum_eV": {"r²SCAN+rVV10": {"highest_filled": -5.36, "lowest_empty": -3.63}, "HSE06-D3(BJ)": {"highest_filled": -5.54, "lowest_empty": -3.4}}, "dipole_e_Å": -0.32}, {"state": "the arriving gas", "is": "an atom of Cl", "bonded_neighbours_Å": {"Cl87": "none"}, "loewdin_charges_e": {"Cl87": 0.01, "mean of all atoms": 0.01}, "moments_muB": {"molecule": 1.0, "Cl87": 1.0}}, {"state": "the surface after the step", "is": "a minimum", "energy_eV": -2.25, "lengths_Å": {"Ge49–Cl87": 2.64, "Ge49–Ge55": 3.82}, "stiff_vibrations_per_cm": [2079, 2085], "bonded_neighbours_Å": {"Ge49": "Cl84 2.21, Cl85 2.23, Cl87 2.64", "Ge55": "H78 1.54, Cl87 2.25, Ge53 2.42, Ge38 2.45", "Cl87": "Ge55 2.25, Ge49 2.64"}, "loewdin_charges_e": {"Ge49": 0.48, "Ge55": 0.33, "Cl87": -0.14, "mean of all atoms": 0.03}, "moments_muB": {"cell": 1.0, "Ge45": 0.45}, "gap_eV": {"r²SCAN+rVV10": 0.75, "HSE06-D3(BJ)": 1.07}, "band_edges_from_the_vacuum_eV": {"r²SCAN+rVV10": {"highest_filled": -5.57, "lowest_empty": -4.82}, "HSE06-D3(BJ)": {"highest_filled": -5.76, "lowest_empty": -4.69}}, "dipole_e_Å": -0.64, "other_bonds_since_the_reactants": "Ge55–Cl87 formed, and Ge45–Ge49 parted"}]}, "structures": {"about": "Positions in Å of the reacting groups and the atoms that hold them, with the vacuum along +z. The minima and saddles are r²SCAN+rVV10's. The slab is periodic in its plane, so two bonded atoms may be printed a cell apart.", "the surface before the step": "Ge38 4.04 4.21 13.23; Ge45 5.94 -0.10 13.39; Ge49 5.52 1.05 15.63; Ge53 1.87 1.51 15.19; Ge55 3.89 2.87 15.29; H78 3.86 3.80 16.52; Cl84 4.19 -0.08 17.02; Cl85 7.13 0.98 17.14", "the surface after the step": "Ge38 4.04 4.28 13.21; Ge45 5.99 -0.01 13.25; Ge49 5.40 0.33 16.93; Ge53 1.91 1.34 15.20; Ge55 3.45 3.20 15.33; H78 2.67 4.29 16.09; Cl84 4.10 -0.03 18.68; Cl85 7.35 0.59 17.98; Cl87 5.00 2.93 16.95"}, "notes_on_the_results": {"doubts": ["By the surface after the step, Ge45–Ge49 parted too. The equation doesn't show that, and the energies include it."]}, "run_times": ["r²SCAN+rVV10 relaxation, with the learned potential PET-MAD choosing the steps, 7 runs (84 to 87 atoms): 64 to 652 s each on 16 vCPUs (AMD EPYC, Intel Xeon).", "r²SCAN+rVV10 single point, with a search for lower electronic states, 7 runs (84 to 87 atoms): 164 to 751 s each on 16 vCPUs (AMD EPYC 9755, Intel Xeon, Intel Xeon 6975P-C).", "search for the lowest product with the learned potential PET-MAD and D3(BJ), 3 runs (86 to 87 atoms): 158 to 233 s each on 16 vCPUs (AMD EPYC, Intel Xeon).", "r²SCAN+rVV10 relaxation of a molecule in the DFT code, with the learned potential PET-MAD choosing the steps, 2 runs (1 to 2 atoms): 11 to 75 s each on 8 vCPUs (AMD EPYC).", "r²SCAN+rVV10 single point of a molecule in the DFT code, with a search for lower electronic states, 2 runs (1 to 2 atoms): 14 to 127 s each on 8 vCPUs (AMD EPYC).", "relaxations with the learned potential PET-MAD and D3(BJ) (86 atoms): 100 s on 8 vCPUs (AMD EPYC).", "search for the step's paths with the learned potential PET-MAD and D3(BJ), 2 runs (87 atoms): 1,964 to 2,632 s each on 16 vCPUs (AMD EPYC, Intel Xeon).", "starts for a second search with the learned potential PET-MAD and D3(BJ), 2 runs (87 atoms): 181 to 249 s each on 8 vCPUs (AMD EPYC).", "searches for saddles and their ends with a learned potential, and not DFT, 2 runs (87 atoms): 54 to 172 s each on one shared H100.", "rev-vdW-DF2 single point of a molecule in the DFT code, with a search for lower electronic states (1 atoms): 102 s on 8 vCPUs (AMD EPYC).", "RPBE single point of a molecule in the DFT code, with a search for lower electronic states (1 atoms): 35 s on 8 vCPUs (AMD EPYC).", "HSE06-D3(BJ) single point of a molecule in the DFT code, with a search for lower electronic states (1 atoms): 33 s on 8 vCPUs (AMD EPYC).", "rev-vdW-DF2 single point, with a search for lower electronic states, 4 runs (86 to 87 atoms): 129 to 392 s each on 16 vCPUs (AMD EPYC, AMD EPYC 9755, Intel Xeon).", "RPBE single point, with a search for lower electronic states, 4 runs (86 to 87 atoms): 73 to 193 s each on 16 vCPUs (AMD EPYC, Intel Xeon 6975P-C).", "HSE06-D3(BJ) single point, with a search for lower electronic states, 4 runs (86 to 87 atoms): 22 to 28 s each on one H100.", "r²SCAN+rVV10 force constants by finite differences in the DFT code, 4 runs (86 to 87 atoms): 447 to 5,331 s each on 16 vCPUs (AMD EPYC, Intel Xeon).", "r²SCAN+rVV10 force constants by finite differences in the DFT code (1 atoms): 80 s on 8 vCPUs (AMD EPYC).", "search for open lines to the bond with the learned potential PET-MAD and D3(BJ) (87 atoms): 275 s on 16 vCPUs (Intel Xeon).", "search for an intact product with the learned potential PET-MAD and D3(BJ) (87 atoms): 259 s on 16 vCPUs (Intel Xeon)."]}